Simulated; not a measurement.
{"formula": "Y3InO", "space_group": "P4/nmm", "property": "plasma frequency and Fermi velocity", "method": {"name": "r²SCAN", "program": "The DFT code and BoltzTraP2 26.3.1", "known_error": "In our tests on 28 metals, its plasma frequencies missed the measured ones by 13% in the median and were mostly too high, most of all in the magnets Fe and FeSn, at 1.7 and 2.6 times the measured."}, "notes": ["BoltzTraP2 interpolated the bands from 594 irreducible k-points. The sums over the Fermi surface are at 300 K, without spin–orbit coupling. The plasma frequency is Drude's, unscreened. All electrons are taken to have one mean free path λ, which isn't calculated. Correlations that make electrons heavier are left out."], "structure": {"origin_choice": 2, "cell": {"a": 4.579, "c": 11.16}, "sites": [["Y", "2a", 0.75, 0.25, 0], ["Y", "2b", 0.75, 0.25, 0.5], ["Y", "2c", 0.25, 0.25, 0.249], ["In", "2c", 0.25, 0.25, 0.7339], ["O", "2c", 0.25, 0.25, 0.0482]], "relaxed_in": "r²SCAN", "starting_structure": "a calculated one from the Alexandria database"}, "values": {"plasma_frequency_eV": 1.82, "rms_fermi_velocity_1e5_m_per_s": 3.06, "resistivity_times_mean_free_path_1e-16_ohm_m2": 49.7, "lowest_plasma_frequency_eV": 1.66, "highest_plasma_frequency_eV": 1.89, "resistivity_times_mean_free_path_along_best_axis_1e-16_ohm_m2": 45.5, "resistivity_times_mean_free_path_along_worst_axis_1e-16_ohm_m2": 61.0}, "ground_state": {"method": "r²SCAN", "program": "dft", "energy_above_hull_meV_per_atom": 54, "magnetic_order": "none"}, "notes_on_the_results": {"notes": ["The plasma frequency is 1.89 eV in the ab plane and 1.66 along c, with a root mean square of 1.82. On their own k-mesh, these sums have 0.32 states per eV and atom at the Fermi level.", "The resistivity times λ is 45.5 × 10⁻¹⁶ Ω m² in the ab plane and 61.0 along c, with a harmonic mean of 49.7.", "The remaining notes are on the crystal's structure and ground state.", "Another structure of this formula, one built by analogy with a form of Pr₃InO, in space group Pm-3m, lies 39 meV per atom below the crystal."]}, "run_times": {"this_property": ["r²SCAN single point with band energies (10 atoms, 196 k-points, bands at 40 k-points): 21 s on 4 vCPUs (AMD EPYC).", "r²SCAN single point with band energies, 6 runs (10 atoms, 196 k-points): from 9 s (bands at 98 k-points) to 14 s (bands at 320 k-points) on 16 vCPUs, summing to 68 s.", "BoltzTraP2, band interpolation and Boltzmann transport, 4 runs (10 atoms, 8 bands): from 3 s (40 irreducible k-points) to 4 s (594 irreducible k-points) on 4 vCPUs, summing to 13 s.", "Together these used 20 vCPU-minutes."]}}